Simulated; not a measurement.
{"formula": "ScTaFeRu", "space_group": "F-43m", "property": "orbital make-up of the electronic states", "method": {"name": "r²SCAN, with Löwdin's projections of the states", "program": "our DFT code", "known_error": "In our tests on 61 crystals, our DFT code and VASP agreed within 0.05 eV on a centre and 1 point on a share nine times in ten, but another choice of orbitals often changes a share by 10 to 60% of itself, and typically moves a centre by 0.1 eV, or by 0.3 for an early metal's d and 0.7 for a metal's p."}, "notes": ["Our DFT code projects the states on free atoms' orbitals, made orthogonal by Löwdin's method, and our own script averages over energy, so counts and shares are approximate.", "A shell's centre is the mean energy of the middle 80% of its filled states, over all its element's atoms, and its marks are the means around their 10% and 90% points. Its count includes its share of the bonds, so a formally empty shell has one too.", "Energies are from the Fermi level, and states are counted down to −12 eV, or −17 for Sc 3d and Ta 5d. A shell may have gaps between its marks, so its centre is a mean and needn't be a level. Weight in a distant band can pull a mark far out, and the centre too.", "Densities of states are of both spins, and are converged to about 5%, except beside narrow peaks and in dips. Those at the Fermi level are averaged over about 0.1 eV, so beside a steep edge they take in its tail.", "The rest of the states lies in shells that aren't named, such as most elements' outer s, or in no orbital, as between the atoms. Most metals' empty p shells aren't projected on, so their neighbours' counts and shares take in part of that weight.", "The d shell of Sc is wide enough to take in part of the neighbours' states, so its weight in the filled states and at the Fermi level can be too high.", "These states are calculated without spin–orbit coupling, which would split Ta 5d.", "The remaining notes are on the crystal's structure and ground state.", "r²SCAN puts the magnetic metals Cr, Fe and Co too low in energy beside many of their compounds, so one that has been made can seem unstable, most of all where that element is among its competing phases.", "r²SCAN can give a metal moments that are too large, or that the real one lacks, and can choose the wrong order."], "structure": {"cell": {"a": 6.237}, "sites": [["Sc", "4a", 0, 0, 0], ["Ta", "4b", 0.5, 0.5, 0.5], ["Fe", "4c", 0.25, 0.25, 0.25], ["Ru", "4d", 0.75, 0.75, 0.75]], "relaxed_in": "r²SCAN", "starting_structure": "a calculated one from the Alexandria database"}, "values": {"filled_shells": {"Sc 3d": {"electrons_per_atom": 1.9, "centre_eV": -2.46, "lower_mark_eV": -4.5, "upper_mark_eV": -0.9}, "Ta 5d": {"electrons_per_atom": 3.9, "centre_eV": -2.75, "lower_mark_eV": -4.3, "upper_mark_eV": -1.0}, "Fe 3d": {"electrons_per_atom": 6.9, "centre_eV": -1.63, "lower_mark_eV": -3.3, "upper_mark_eV": -0.8}, "Ru 4d": {"electrons_per_atom": 7.4, "centre_eV": -2.96, "lower_mark_eV": -4.3, "upper_mark_eV": -1.3}}, "states_at_the_fermi_level_per_eV_per_atom": 0.25, "mean_states_per_eV_per_atom_in_ranges_from_the_fermi_level": {"−1.5 to 0 eV": 1.09, "−0.3 to 0 eV": 0.24, "0 to 0.3 eV": 0.29, "0 to 1.5 eV": 0.71}, "shares_at_the_fermi_level_percent": {"Fe 3d": 34, "Ta 5d": 25, "Ru 4d": 15, "Sc 3d": 10, "the rest": 15}, "states_at_the_fermi_level_per_eV_per_atom_of_its_element": {"Sc 3d": 0.1, "Ta 5d": 0.26, "Fe 3d": 0.35, "Ru 4d": 0.15}}, "ground_state": {"method": "r²SCAN", "program": "our DFT code", "energy_above_hull_meV_per_atom": 89, "magnetic_order": "antiferromagnetic"}, "notes_on_the_results": {"notes": ["Within 1.5 eV of the Fermi level the density of states, per eV and atom and averaged over about 0.1 eV, is highest (2.01) at −1.40 eV. It stays above half of that from −1.98 to −0.68 eV, which reaches beyond those 1.5 eV. Within 1.5 eV of the Fermi level it is lowest (0.22) at +0.05 eV."]}, "run_times": {"this_property": ["Our DFT code, r²SCAN single point with density of states, 2 runs (8 atoms, 384 k-points, 2,475-point k-mesh for the density of states, spin-polarised): 46 to 60 s each on 16 vCPUs (Intel Xeon)."]}}